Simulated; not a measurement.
{"conductor": "NiAl (CsCl type)", "boundary": "Σ37 (610)[001] symmetric tilt boundary", "disorientation_deg": 18.9, "series": ["The resistance of grain boundaries in NiAl (CsCl type): symmetric tilt about [001]", "The resistance of the Σ37 (610)[001] symmetric tilt boundary in cubic conductors"], "method": "Landauer transmission at zero bias between two semi-infinite perfect crystals, from plane-wave PAW DFT in our DFT code, in r²SCAN, PBEsol and LAK (the meta-GGA of Lebeda, Aschebrock and Kümmel), all on one structure. The junction's potential comes from a slab of 215 atoms, with about 15 Å or more of each crystal, k-points that span 38 Å or more, a Gaussian smearing of 0.1 eV and no search for lower electronic states. The program then solved that slab again with Fermi–Dirac occupations at 300 K, on k-points that it chose for an error of 1% in the resistance (90 inequivalent ones in r²SCAN, where the table of runs counts the first run's). Each crystal's potential comes from a bulk run of its own. The plane waves fade out smoothly around 480 eV in r²SCAN, 360 eV in PBEsol and 570 eV in LAK. The conductance per area, G, is averaged over the electrons' energies at 300 K, with the atoms at rest, and is summed over 402 inequivalent k-points in r²SCAN, which the program refined. With G₁ and G₂ the perfect crystals' ballistic conductances, the specific resistance is 1/G − (1/G₁ + 1/G₂)/2, a formula that takes the arriving electrons' directions to be randomised. 1 fΩ m² is 10⁻¹⁵ Ω m².", "structure_found_by": "The clean boundary is flat, ordered and at 0 K. 453 trials on interatomic potentials, ranked by the learned potential PET-MAD, proposed its forms, at the crystal's own composition. r²SCAN relaxed the best in a periodic bicrystal, whose boundaries are about 14 Å apart, and this is the lowest that ended soundly, or the simplest that ties with it. It was then set between two perfect crystals at r²SCAN's lattice, which were held at the offset of that bicrystal's grains, and r²SCAN relaxed the 21 Å between them again, in a slab with about 7 Å or more of each.", "tests": "On 15 ordered grain boundaries in 11 conductors, 25 Å of each crystal in the slab changed the resistance by at most 0.5%. Relaxing a region about 10 Å thicker around each of those boundaries changed its resistance by at most 2%. As a second code, SIESTA with TBtrans repeated 200 of our smaller ordered boundaries in PBEsol, on the same structures and by the same formula. Of those, 95 had a guest, and 183 were drawn at random. It gave no result on 2 more. Our DFT code's whole resistance differed from SIESTA's by a median 1.3%, and by at most 20%.", "lab_check": "We found no usable measurement of the resistance of a boundary or fault in such a compound. On elemental metals' clean boundaries this method missed its lab check, as in earlier studies, since real polycrystals resisted up to several times as much.", "results": {"r²SCAN": {"specific_resistance_fOhm_m2": 0.475, "conductance_per_fOhm_m2": 0.6719, "perfect_crystal's_ballistic_conductance_per_fOhm_m2": 0.987, "percent_of_channels_reflected": 31.9, "program's_estimate_of_the_k_sum's_error_in_the_conductance_percent": 0.8}, "PBEsol": {"specific_resistance_fOhm_m2": 0.458, "conductance_per_fOhm_m2": 0.6828, "perfect_crystal's_ballistic_conductance_per_fOhm_m2": 0.993, "percent_of_channels_reflected": 31.3, "program's_estimate_of_the_k_sum's_error_in_the_conductance_percent": 0.7}, "LAK": {"specific_resistance_fOhm_m2": 0.499, "conductance_per_fOhm_m2": 0.6589, "perfect_crystal's_ballistic_conductance_per_fOhm_m2": 0.982, "percent_of_channels_reflected": 32.9, "program's_estimate_of_the_k_sum's_error_in_the_conductance_percent": 0.7}}, "range_across_methods_as_percent_of_their_mean": 8.7, "resistivity_that_one_such_boundary_across_a_line_every_10_nm_would_add_uOhm_cm": {"r²SCAN": 4.75, "PBEsol": 4.58, "LAK": 4.99}, "copper_calculated_likewise": {"boundary": "Σ5 (210)[001] symmetric tilt boundary", "specific_resistance_fOhm_m2": {"r²SCAN": 0.142, "PBEsol": 0.14, "LAK": 0.146}, "this_boundary's_over_that": {"r²SCAN": 3.3, "PBEsol": 3.3, "LAK": 3.4}}, "the_boundary": {"about": "In r²SCAN, for the clean boundary in the periodic bicrystal. A bond joins unlike atoms within 3.1 Å. An atom is disturbed if its neighbours lie, as a root mean square, over a tenth of the shortest bond from their places in either grain.", "lattice_constants_A": [2.864, 2.864, 2.864], "energy_J_m2": 1.091, "excess_volume_A3_per_A2": 0.29, "repeat's_area_A2": 49.9, "the_boundary's_plane_is": "a mirror", "disturbed_atoms_per_nm2": 30.1, "net_bonds_missing_per_nm2": 8.0, "shortest_distances_A": {"bicrystal": {"Al–Al": 2.56, "Al–Ni": 2.38, "Ni–Ni": 2.35}, "bulk": {"Al–Al": 2.86, "Al–Ni": 2.48, "Ni–Ni": 2.86}}}, "its_electrons": {"method": "r²SCAN", "percent_reflected_at_0.15_eV_below_the_Fermi_level_at_it_and_0.15_eV_above": [32, 32, 32]}, "structure": {"repeat_in_the_plane_A": [[2.8638, 0.0, 0.0], [0.0, 17.4196, 0.0]], "lower_crystal": {"fills_the_heights_below_A": 4.029, "vectors_A": [[2.8638, 0.0, 0.0], [0.0, 17.4196, 0.0], [0.0, -2.8248, 0.4708]], "atoms_A": [["Ni", -1.432, 1.177, 5.559], ["Al", 0.0, 0.0, 7.206]]}, "atoms_between_A": [["Ni", 1.432, 9.654, 4.146], ["Al", 0.0, 16.945, 4.395], ["Ni", 1.432, 6.822, 4.613], ["Al", 0.0, 14.125, 4.856], ["Ni", 1.432, 4.005, 5.08], ["Al", 0.0, 11.309, 5.312], ["Ni", 1.432, 1.174, 5.565], ["Al", 0.0, 8.475, 5.786], ["Ni", 1.432, 15.751, 6.046], ["Al", 0.0, 5.647, 6.278], ["Ni", 1.432, 12.948, 6.496], ["Al", 0.0, 2.834, 6.735], ["Ni", 1.432, 10.142, 6.938], ["Al", 0.0, -0.024, 7.215], ["Ni", 1.432, 7.314, 7.437], ["Al", 0.0, 14.569, 7.711], ["Ni", 1.432, 4.481, 7.955], ["Al", 0.0, 11.782, 8.145], ["Ni", 1.432, 1.637, 8.366], ["Al", 0.0, 8.991, 8.588], ["Ni", 1.432, 16.204, 8.888], ["Al", 0.0, 6.148, 9.09], ["Ni", 1.432, 13.37, 9.394], ["Al", 0.0, 3.266, 9.557], ["Ni", 1.432, 10.634, 9.785], ["Al", 0.0, 0.462, 10.008], ["Ni", 1.432, 7.9, 10.233], ["Al", 0.0, 15.008, 10.546], ["Ni", 1.432, 4.867, 10.726], ["Al", 0.0, 12.214, 11.078], ["Ni", 1.432, 2.085, 11.198], ["Al", 0.0, 9.543, 11.489], ["Ni", 1.432, 16.784, 11.649], ["Al", 0.0, 6.638, 11.755], ["Ni", 1.432, 13.732, 12.329], ["Al", 0.0, 3.648, 12.475], ["Ni", 1.432, 11.177, 12.916], ["Al", 0.0, 0.999, 12.95], ["Ni", 1.432, 8.316, 13.006], ["Al", 0.0, 15.519, 13.136], ["Ni", 1.432, 5.385, 13.235], ["Al", 0.0, 6.956, 14.413], ["Al", 0.0, 9.814, 14.413], ["Al", 0.0, 12.797, 14.413], ["Ni", 1.432, 17.071, 14.413], ["Ni", 1.432, 2.606, 14.413], ["Ni", 1.432, 5.385, 15.591], ["Al", 0.0, 15.519, 15.689], ["Ni", 1.432, 8.316, 15.819], ["Al", 0.0, 0.999, 15.875], ["Ni", 1.432, 11.177, 15.91], ["Al", 0.0, 3.648, 16.35], ["Ni", 1.432, 13.732, 16.496], ["Al", 0.0, 6.638, 17.071], ["Ni", 1.432, 16.784, 17.177], ["Al", 0.0, 9.543, 17.337], ["Ni", 1.432, 2.085, 17.628], ["Al", 0.0, 12.214, 17.748], ["Ni", 1.432, 4.867, 18.1], ["Al", 0.0, 15.008, 18.28], ["Ni", 1.432, 7.9, 18.593], ["Al", 0.0, 0.462, 18.818], ["Ni", 1.432, 10.634, 19.04], ["Al", 0.0, 3.266, 19.269], ["Ni", 1.432, 13.37, 19.431], ["Al", 0.0, 6.148, 19.736], ["Ni", 1.432, 16.204, 19.937], ["Al", 0.0, 8.991, 20.237], ["Ni", 1.432, 1.637, 20.46], ["Al", 0.0, 11.782, 20.681], ["Ni", 1.432, 4.481, 20.87], ["Al", 0.0, 14.569, 21.115], ["Ni", 1.432, 7.314, 21.389], ["Al", 0.0, -0.024, 21.611], ["Ni", 1.432, 10.142, 21.888], ["Al", 0.0, 2.834, 22.091], ["Ni", 1.432, 12.948, 22.33], ["Al", 0.0, 5.647, 22.548], ["Ni", 1.432, 15.751, 22.78], ["Al", 0.0, 8.475, 23.04], ["Ni", 1.432, 1.174, 23.26], ["Al", 0.0, 11.309, 23.514], ["Ni", 1.432, 4.005, 23.746], ["Al", 0.0, 14.125, 23.97], ["Ni", 1.432, 6.822, 24.212], ["Al", 0.0, 16.945, 24.431], ["Ni", 1.432, 9.654, 24.68]], "upper_crystal": {"fills_the_heights_above_A": 24.797, "vectors_A": [[-2.8638, 0.0, 0.0], [0.0, -17.4196, 0.0], [0.0, 2.8248, 0.4708]], "atoms_A": [["Ni", 1.432, -1.177, 19.971], ["Al", 0.0, 0.0, 21.619]]}}, "run_times": ["r²SCAN relaxation between two leads, in our DFT code (147 atoms): 14 s on one H200.", "r²SCAN transmission in our DFT code (215 atoms): 283 s on one H200.", "PBEsol transmission in our DFT code (215 atoms): 205 s on one H200.", "LAK transmission in our DFT code (215 atoms): 314 s on one H200."]}